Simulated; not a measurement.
{"formula": "CaLaIn", "space_group": "P3m1", "property": "orbital make-up of the electronic states", "method": {"name": "r²SCAN, with Löwdin's projections of the states", "program": "our DFT code", "known_error": "In our tests on 61 crystals, our DFT code and VASP agreed within 0.05 eV on a centre and 1 point on a share nine times in ten, but another choice of orbitals often changes a share by 10 to 60% of itself, and typically moves a centre by 0.1 eV, or by 0.3 for an early metal's d and 0.7 for a metal's p."}, "notes": ["Our DFT code projects the states on free atoms' orbitals, made orthogonal by Löwdin's method, and our own script averages over energy, so counts and shares are approximate.", "A shell's centre is the mean energy of the middle 80% of its filled states, over all its element's atoms, and its marks are the means around their 10% and 90% points. Its count includes its share of the bonds, so a formally empty shell has one too.", "Energies are from the Fermi level, and states are counted down to −12 eV, or −17 for La 5d, In 5s and In 5p. A shell may have gaps between its marks, so its centre is a mean and needn't be a level. Weight in a distant band can pull a mark far out, and the centre too.", "Densities of states are of both spins, and are converged to about 5%, except beside narrow peaks and in dips. Those at the Fermi level are averaged over about 0.1 eV, so beside a steep edge they take in its tail.", "The rest of the states lies in shells that aren't named, such as most elements' outer s, or in no orbital, as between the atoms. Most metals' empty p shells aren't projected on, so their neighbours' counts and shares take in part of that weight.", "The empty d shell of Ca is projected on for the shares, and not for the counts.", "The d shells of Ca and La are wide enough to take in part of the neighbours' states, so their weight in the filled states and at the Fermi level can be too high.", "The f shell of La is empty in the free atom, so its count is mixed in from other states, and its weight in the filled states and at the Fermi level depends much on the projection.", "These states are calculated without spin–orbit coupling, which would split In 5p."], "caution": "The crystal's structure or ground state is in some doubt; see the notes after the results.", "structure": {"cell": {"a": 5.546, "c": 7.312}, "sites": [["Ca", "1a", 0, 0, 0], ["Ca", "1b", "1/3", "2/3", 0.227], ["La", "1a", 0, 0, 0.4904], ["La", "1c", "2/3", "1/3", 0.7832], ["In", "1b", "1/3", "2/3", 0.7318], ["In", "1c", "2/3", "1/3", 0.259]], "relaxed_in": "r²SCAN", "starting_structure": "a calculated one from the Alexandria database"}, "values": {"filled_shells": {"La 5d": {"electrons_per_atom": 2.2, "centre_eV": -1.32, "lower_mark_eV": -4.3, "upper_mark_eV": -0.3}, "La 4f": {"electrons_per_atom": 0.1, "centre_eV": -0.66, "lower_mark_eV": -2.3, "upper_mark_eV": -0.2}, "In 5s": {"electrons_per_atom": 1.3, "centre_eV": -5.15, "lower_mark_eV": -5.7, "upper_mark_eV": -4.0}, "In 5p": {"electrons_per_atom": 2.8, "centre_eV": -1.09, "lower_mark_eV": -2.2, "upper_mark_eV": -0.3}}, "states_at_the_fermi_level_per_eV_per_atom": 0.13, "mean_states_per_eV_per_atom_in_ranges_from_the_fermi_level": {"−1.5 to 0 eV": 0.9, "−0.3 to 0 eV": 0.78, "0 to 0.3 eV": 0.28, "0 to 1.5 eV": 1.07}, "shares_at_the_fermi_level_percent": {"La 5d": 47, "In 5p": 22, "Ca 3d": 20, "La 4f": 3, "In 5s": 1, "the rest": 6}, "states_at_the_fermi_level_per_eV_per_atom_of_its_element": {"Ca 3d": 0.078, "La 5d": 0.18, "La 4f": 0.013, "In 5s": 0.004, "In 5p": 0.085}}, "ground_state": {"method": "r²SCAN", "program": "our DFT code", "energy_above_hull_meV_per_atom": 81, "magnetic_order": "none"}, "notes_on_the_results": {"notes": ["Within 1.5 eV of the Fermi level the density of states, per eV and atom and averaged over about 0.1 eV, is highest (2.65) at the upper end of that range. Within 1.5 eV of the Fermi level it is lowest (0.10) at +0.05 eV.", "The remaining notes are on the crystal's structure and ground state.", "The crystal lies 81 meV per atom above another structure of this formula, one from OQMD in space group P6_3/mmc.", "The ground state's bands, in r²SCAN, touch or overlap only slightly, and that functional can close a real gap."]}, "run_times": {"this_property": ["Our DFT code, r²SCAN single point with density of states, 2 runs (6 atoms, 320 k-points, 1,764-point k-mesh for the density of states): 22 to 30 s each on 16 vCPUs (Intel Xeon).", "Of these, the runs added for the analysis of the shells (methods run: r²SCAN) used 8.0 vCPU-minutes.", "Of these, the runs added for the analysis of the Fermi level (methods run: r²SCAN) used 5.9 vCPU-minutes.", "A calculation may also rest on runs that weren't added for it."]}}